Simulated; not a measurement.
{"formula": "Ba7Pd2In2", "space_group": "Cmmm", "property": "electric field gradients and quadrupole couplings", "method": {"name": "r²SCAN", "program": "our DFT code", "known_error": "In our tests on 74 crystals, 83 quadrupole couplings of various elements lay typically 10% from the measured ones, and within 25% four times in five, though small ones can be far off."}, "notes": ["The gradients are for atoms at rest. Vzz is the tensor's principal value of largest size. A coupling is the size of eQVzz/h, for the isotope's tabulated quadrupole moment Q (Stone, IAEA, INDC(NDS)-0833, 2021). A site's number counts its element's sites in the structure's order.", "Spin–orbit coupling is left out, which can move the gradients at and beside In. In our tests it moved some heavy elements' by next to nothing, and Bi's in Bi₂Se₃ by over half.", "The gradient at Pd is what is left of large parts that cancel. In our repeats of gradients over 0.3 × 10²¹ V/m² that passed our other checks, our DFT code's and VASP's sizes differed by over a quarter at 3 of 36 sites of Pd and 12 of 55 of Pt."], "caution": "Some of these results are doubtful; see the notes after them.", "values": {"sites": {"Ba1": {"Vzz_1e21_V_per_m2": -4.68, "asymmetry": 0.12, "isotope": "137Ba", "quadrupole_coupling_size_MHz": 26.7, "highest_NQR_line_MHz": 13.4}, "Ba2": {"Vzz_1e21_V_per_m2": 6.56, "asymmetry": 0.71, "isotope": "137Ba", "quadrupole_coupling_size_MHz": 37.5, "highest_NQR_line_MHz": 20.2}, "Ba3": {"Vzz_1e21_V_per_m2": -3.2, "asymmetry": 0.42, "isotope": "137Ba", "quadrupole_coupling_size_MHz": 18.3, "highest_NQR_line_MHz": 9.4}, "Pd": {"Vzz_1e21_V_per_m2": -4.4, "asymmetry": 0.11, "isotope": "105Pd", "quadrupole_coupling_size_MHz": 70.1, "highest_NQR_line_MHz": 21.0}, "In": {"Vzz_1e21_V_per_m2": 5.31, "asymmetry": 0.85, "Vzz_axis": "along b", "isotope": "115In", "quadrupole_coupling_size_MHz": 99.2, "highest_NQR_line_MHz": 15.5}}}, "structure": {"cell": {"a": 9.105, "b": 12.792, "c": 8.003}, "sites": [["Ba", "2a", 0, 0, 0], ["Ba", "4l", 0, 0.5, 0.2511], ["Ba", "8m", 0.25, 0.25, 0.2594], ["Pd", "4i", 0, 0.2951, 0], ["In", "4h", 0.1593, 0, 0.5]], "relaxed_in": "r²SCAN", "starting_structure": "a calculated one from the Alexandria database"}, "ground_state": {"method": "r²SCAN", "program": "our DFT code", "energy_above_hull_meV_per_atom": 79, "magnetic_order": "none"}, "notes_on_the_results": {"notes": ["By Löwdin's projections, In's p orbital along the axis of Vzz holds 0.72 electrons, and the two across it 0.80 each on average. These counts move charge from anions to cations, so they compare only between sites with like neighbours, and to about 0.03 electron. In our tests an imbalance of under 0.2 electron followed the gradient poorly.", "At Ba1, Ba2, Ba3 and Pd, a coarser mesh of k-points may change the gradient by up to a quarter, or by 0.04 × 10²¹ V/m² where it is small.", "Where the asymmetry is near 1, Vzz's sign and axis say little."]}, "run_times": {"this_property": ["Our DFT code, r²SCAN single point with electric field gradients (11 atoms, 392 k-points): 10 s on 16 vCPUs (AMD EPYC).", "Our DFT code, r²SCAN single point with electric field gradients (11 atoms, 192 k-points): 71 s on 4 vCPUs (Intel Xeon).", "Our DFT code, r²SCAN single point (11 atoms, 192 k-points): 80 s on 4 vCPUs (Intel Xeon).", "Together these used 13 vCPU-minutes."]}}